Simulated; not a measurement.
{"formula": "Fr2SnCl6", "space_group": "Fm-3m", "property": "spin–orbit splittings at the band edges", "method": {"name": "r²SCAN with spin–orbit coupling", "program": "dft", "known_error": "In our tests on 11 semiconductors with no atom heavier than tellurium, r²SCAN's split-off energies were typically 5% under the measured ones (in Carrier and Wei, arXiv:cond-mat/0403409), while its gaps are usually too narrow, and its spin splittings have had only one test against measurement (Sakano et al., arXiv:1205.3005)."}, "notes": ["The bands, and so the gap, were made self-consistent with spin–orbit coupling, with no atom moved.", "The crystal has an inversion, which with time reversal keeps every level twofold, so no band's spins are split.", "The remaining notes are on the crystal's structure and ground state.", "Nearly all the compounds of Fr from which the hull is built are copies of like elements' compounds, so a missing competing phase is likelier than usual.", "The gap of a halide in r²SCAN+rVV10 is typically 25 to 35% too narrow, by our tests."], "structure": {"cell": {"a": 10.436}, "sites": [["Fr", "8c", 0.25, 0.25, 0.25], ["Sn", "4a", 0, 0, 0], ["Cl", "24e", 0.2352, 0, 0]], "relaxed_in": "r²SCAN+rVV10", "starting_structure": "a guess, made by putting other elements into another crystal's structure, with its cell estimated from like compounds, by learned potentials and a fit to DFT's volumes"}, "values": {"r²SCAN_gap_without_the_coupling_eV": 3.17, "r²SCAN_gap_with_the_coupling_eV": 3.15, "valence_top_at": "Γ", "conduction_bottom_at": "Γ", "valence_spin_splitting_meV": 0, "valence_spin_splitting_coefficient_α_eV_Å": 0, "conduction_spin_splitting_meV": 0, "conduction_spin_splitting_coefficient_α_eV_Å": 0}, "ground_state": {"method": "r²SCAN+rVV10", "program": "dft", "energy_above_hull_meV_per_atom": 0, "magnetic_order": "none"}, "notes_on_the_results": {"notes": ["Without the coupling, the valence edge at Γ is a threefold level. With it, the second pair of levels there lies under 1 meV lower than the first, and the third 68 meV lower. The closest fit to one threefold level has a split-off energy of 68 meV. That doesn't count as a value, since without the coupling another level lies only 269 meV beyond it, and may be among those pairs.", "Without the coupling, the conduction edge isn't a threefold level that lies clear of the other bands, so it gets no split-off energy."]}, "run_times": {"this_property": ["r²SCAN single point, 2 runs (9 atoms): 6 s (3×3×3 k-mesh) and 9 s (5×5×5 k-mesh) on 4 vCPUs (Intel Xeon).", "r²SCAN single point with band energies, 2 runs (9 atoms, 3×3×3 k-mesh): 9 s (bands at 2 k-points) and 16 s (bands at 20 k-points) on 4 vCPUs (Intel Xeon).", "r²SCAN+SOC single point with band energies (9 atoms, 3×3×3 k-mesh, with a search for the band edges over many further k-points): 54 s on 16 vCPUs (Intel Xeon).", "Together these used 17 vCPU-minutes."]}}